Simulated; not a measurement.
{"formula": "Y6PdBr10", "space_group": "P-1", "property": "point defect", "of": {"defect": "F on Br's site", "site": ["Br", "2i", 0.373, 0.4702, 0.2781]}, "method": {"name": "r²SCAN+rVV10 supercell at one k-point, searched from several starting structures in PBEsol, corrected for its size, and set against HSE06's band edges", "program": "VASP 6.6.1, with our DFT code for the band edges and the permittivity, and pydefect 0.10.1 for the correction"}, "notes": ["An electron that might trap itself beside it wasn't sought. Only the nearest neighbours are listed, so longer bonds may be left out."], "caution": "Some of these results are doubtful; see the notes after them.", "structure": {"cell": {"a": 7.213, "b": 9.058, "c": 9.062, "alpha": 108.76, "beta": 97.17, "gamma": 106.13}, "sites": [["Y", "2i", 0.0227, 0.6912, 0.9009], ["Y", "2i", 0.1254, 0.0423, 0.7455], ["Y", "2i", 0.3742, 0.1437, 0.1847], ["Pd", "1a", 0, 0, 0], ["Br", "2i", 0.0898, 0.371, 0.8206], ["Br", "2i", 0.2016, 0.7288, 0.637], ["Br", "2i", 0.2673, 0.084, 0.4645], ["Br", "2i", 0.373, 0.4702, 0.2781], ["Br", "2i", 0.4479, 0.8182, 0.0881]], "relaxed_in": "r²SCAN+rVV10", "starting_structure": "a calculated one from the Materials Project"}, "values": {"stable_charges": null, "transition_levels": null, "formation_energy_with_fermi_level_at_valence_band_top_eV": null, "formation_energy_with_fermi_level_in_mid_gap_eV": null}, "ground_state": {"method": "r²SCAN+rVV10", "program": "our DFT code", "energy_above_hull_meV_per_atom": 14, "magnetic_order": "none"}, "notes_on_the_results": {"notes": ["Charges from +2 to −2 were calculated, in a supercell of 51 atoms whose images lie 10.6 Å apart. There, at one mean-value k-point, away from Γ, VASP relaxed 17 defect structures with PBEsol, and then, with r²SCAN+rVV10, the best at each charge that the defect held. A relaxation stops, often at its first step in the second functional, once it is predicted to gain under 4 meV more in the first or 8 meV in the second, and that gain is counted. One that runs out of steps may have up to 50 meV left. The size correction (after Kumagai and Oba) uses a static permittivity of 8.7 to 12.5 by axis. Of three sites it is on the one that is lowest at a charge of 0, by 0.38 and 0.42 eV in PBEsol. Its other charges were started only there, and on another site its levels may differ. Of the five sites that Br has, only three were calculated.", "The band edges are HSE06's, by our DFT code, 0.7 eV apart. Aligned by the mean electrostatic potential, HSE06's valence-band top lies 0.10 eV below r²SCAN+rVV10's, and its conduction-band bottom 0.17 eV above r²SCAN+rVV10's, whose gap is 0.44 eV with the supercell's settings. Unless it is said below, a deep level stays put while those edges move, so its depth changes by that edge's shift.", "The defect's levels aren't settled, since the search for a trapped hole found only one that has at most a quarter of its orbital on any one atom, and whose depth this method can't give.", "What follows is what came out all the same, and none of it is settled. The states that are counted give no level in the gap.", "At a charge of 0, it has 2 Y at 2.18 Å, where Br had 2 Y at 2.81 Å, and lies 0.7 Å off the site.", "Formation energy, not settled: 0.63 eV with the Fermi level in mid-gap (0.63 eV at the valence-band top and 0.63 eV at the conduction-band bottom), under the conditions of growth that favour the defect most, with chemical potentials, counted from the elements at 0 K, of −6.00 eV for F and −2.82 eV for Br, in equilibrium with solid YBr₂ (structure by analogy), solid Y₂Br₃ from the Materials Project and solid YF₃ from the Materials Project. These energies put the crystal 14 meV per atom above its competing phases of other formulas, which is within the functional's error, so it is taken as level with them, which narrows the chemical potentials' range or fixes them.", "These further numbers aren't settled. At a charge of +1 the search for a trapped hole found one that is bound by 0.04 eV, but only 17% of it lies on its leading atom. The distortion that traps the hole costs 0.23 eV, so that its light would peak at 0.44 eV.", "The remaining notes are on the crystal's structure and ground state.", "In r²SCAN+rVV10, a gap as narrow as this crystal's is often half the real one, or less."], "on_the_method": {"known_error": "This sort of defect wasn't checked systematically, but donors' levels deeper than 0.1 eV were 0.4 eV from measured ones on average, and anion vacancies' 0.6 eV; formation energies were 0.5 eV off for Schottky and Frenkel pairs, nearly all in halides, and a like calculation of neutral oxygen vacancies was 0.8 eV off."}}, "run_times": {"this_property": ["Our DFT code, r²SCAN single point, 2 runs (17 atoms): 11 s (36 k-points) and 14 s (80 k-points) on 16 vCPUs (AMD EPYC).", "Our DFT code, r²SCAN single point with band energies, 3 runs (17 atoms, 48 k-points): from 14 s (bands at 15 k-points) to 25 s (bands at 155 k-points) on 16 vCPUs (AMD EPYC), summing to 56 s.", "Our DFT code, HSE06 single point with band energies (17 atoms, 18 k-points, bands at 5 k-points): 2.4 min on 32 vCPUs (Intel Xeon).", "Our DFT code, HSE06 single point (17 atoms, 18 k-points): 68 s on 32 vCPUs (Intel Xeon).", "Our DFT code, r²SCAN single point with band energies (17 atoms, 36 k-points, bands at 4 k-points): 5 s on 16 vCPUs (AMD EPYC).", "Our DFT code, r²SCAN DFPT Γ-point phonons, permittivity and Born charges with their ground state (17 atoms, 80 k-points, 150-point k-mesh for the density and further k-points of its own for the field's response): 16 min on 16 vCPUs (Intel Xeon).", "pydefect, finite-size charge corrections, 20 runs: 2 to 6 s each on 4 vCPUs (AMD EPYC), summing to 71 s.", "Its runs, timed or not, include those on the perfect crystal, and any on an element, but not those behind its hull of competing phases."]}}